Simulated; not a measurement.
{"formula": "Sr2Au3Ga4Ge", "space_group": "P-4m2", "property": "Bader charges", "method": {"name": "r²SCAN, with Bader's analysis of the density", "program": "our DFT code", "known_error": "In our tests on over 100 crystals, our DFT code's and VASP's mean charges of an element differed by 0.01 e in the median, and by about 0.3 e at most, in perchlorates, where our DFT code's match a calculation with all the electrons."}, "notes": ["Sites are numbered by element in the order of the structure's list, and are given only where an element's atoms differ by 0.05 e or more.", "A Bader charge is not an oxidation state: in a salt it's usually smaller, and in an alloy it also counts how the atoms share the space.", "Our own script averages the atoms' charges, and gives any maximum of the density on a bond between two like atoms of a non-metal or metalloid to those atoms.", "Electrons between the atoms, as in an electride, count as an atom's unless the density has a maximum there.", "The values leave out spin–orbit coupling."], "structure": {"cell": {"a": 4.467, "c": 10.702}, "sites": [["Sr", "2g", 0, 0.5, 0.2499], ["Au", "1a", 0, 0, 0], ["Au", "2g", 0, 0.5, 0.6278], ["Ga", "1c", 0.5, 0.5, 0.5], ["Ga", "1d", 0, 0, 0.5], ["Ga", "2g", 0, 0.5, 0.8668], ["Ge", "1b", 0.5, 0.5, 0]], "relaxed_in": "r²SCAN", "starting_structure": "a calculated one from the Alexandria database"}, "values": {"mean_charges_e": {"Sr": 1.43, "Au": -1.17, "Ga": 0.27, "Ge": -0.42}, "charges_of_unlike_sites_e": {"Au1": -0.98, "Au2": -1.26, "Ga1": 0.34, "Ga2": 0.34, "Ga3": 0.19}, "mean_basin_volumes_Å3": {"Sr": 19.0, "Au": 27.7, "Ga": 17.4, "Ge": 22.8}}, "ground_state": {"method": "r²SCAN", "program": "our DFT code", "energy_above_hull_meV_per_atom": 8, "magnetic_order": "none"}, "run_times": {"this_property": ["Our DFT code, r²SCAN single point with Bader charges (10 atoms, 384 k-points): 45 s on 4 vCPUs (AMD EPYC)."]}}